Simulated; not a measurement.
{"formula": "Cs2KTl3Cl6", "space_group": "C2/m", "property": "electric field gradients and quadrupole couplings", "method": {"name": "r²SCAN+rVV10", "program": "dft", "known_error": "In our tests on 74 crystals, 83 quadrupole couplings of various elements lay typically 10% from the measured ones, and within 25% four times in five, though small ones can be far off."}, "notes": ["The gradients are for atoms at rest. Vzz is the tensor's principal value of largest size. A coupling is the size of eQVzz/h, for the isotope's tabulated quadrupole moment Q (Stone, IAEA, INDC(NDS)-0833, 2021). A site's number counts its element's sites in the structure's order.", "Spin–orbit coupling is left out, which can move the gradients at and beside Tl. In our tests it moved some heavy elements' by next to nothing, and Bi's in Bi₂Se₃ by over half.", "We haven't compared a gradient at Tl1 and Tl2 with measurement, so the known error doesn't cover it.", "The remaining notes are on the crystal's structure and ground state.", "Without spin–orbit coupling, the gap in r²SCAN+rVV10 of a halide of Tl or Pb is typically about 10% too narrow.", "With spin–orbit coupling a gap in r²SCAN+rVV10 is usually too narrow, so it needn't be nearer the real one than the gap without."], "caution": "Some of these results are doubtful; see the notes after them.", "values": {"sites": {"Cs": {"Vzz_1e21_V_per_m2": 3.38, "asymmetry": 0.93, "isotope": "133Cs", "quadrupole_coupling_size_MHz": 0.281, "highest_NQR_line_MHz": 0.055}, "K": {"Vzz_1e21_V_per_m2": -1.6, "asymmetry": 0.79, "isotope": "39K", "quadrupole_coupling_size_MHz": 2.33, "highest_NQR_line_MHz": 1.28}, "Tl1": {"Vzz_1e21_V_per_m2": -9.87, "asymmetry": 0.36}, "Tl2": {"Vzz_1e21_V_per_m2": -4.05, "asymmetry": 0.94}, "Cl1": {"Vzz_1e21_V_per_m2": -1.15, "asymmetry": 0.82, "Vzz_axis": "along a (towards a neighbouring K)", "isotope": "35Cl", "quadrupole_coupling_size_MHz": 2.28, "highest_NQR_line_MHz": 1.26}, "Cl2": {"Vzz_1e21_V_per_m2": -0.5, "asymmetry": 0.09, "Vzz_axis": "at 77° to its shortest bond (to Tl)", "isotope": "35Cl", "quadrupole_coupling_size_MHz": 0.994, "highest_NQR_line_MHz": 0.498}, "Cl3": {"Vzz_1e21_V_per_m2": 1.74, "asymmetry": 0.7, "Vzz_axis": "towards a neighbouring Tl", "isotope": "35Cl", "quadrupole_coupling_size_MHz": 3.44, "highest_NQR_line_MHz": 1.85}}}, "structure": {"cell": {"a": 19.027, "b": 4.866, "c": 8.697, "beta": 89.77}, "sites": [["Cs", "4i", 0.3167, 0, 0.7532], ["K", "2a", 0, 0, 0], ["Tl", "2c", 0, 0, 0.5], ["Tl", "4i", 0.3429, 0, 0.2525], ["Cl", "4i", 0.1595, 0, -0.0213], ["Cl", "4i", 0.1632, 0, 0.515], ["Cl", "4i", 0.4981, 0, 0.2438]], "relaxed_in": "r²SCAN+rVV10", "starting_structure": "a calculated one from the Alexandria database"}, "ground_state": {"method": "r²SCAN+rVV10", "program": "dft", "energy_above_hull_meV_per_atom": 38, "magnetic_order": "none"}, "notes_on_the_results": {"notes": ["By Löwdin's projections, Cl1's p orbital along the axis of Vzz holds 1.88 electrons, and the two across it 1.82 each on average; Cl2's p orbital along the axis of Vzz holds 1.82 electrons, and the two across it 1.81 each on average; Cl3's p orbital along the axis of Vzz holds 1.80 electrons, and the two across it 1.87 each on average. These counts move charge from anions to cations, so they compare only between sites with like neighbours, and to about 0.03 electron. In our tests an imbalance of under 0.2 electron followed the gradient poorly.", "Where the asymmetry is near 1, Vzz's sign and axis say little.", "The remaining notes are on the crystal's structure and ground state.", "The crystal's relaxation moved far from the starting structure."]}, "run_times": {"this_property": ["r²SCAN+rVV10 single point with electric field gradients (12 atoms, 120 k-points): 15 s on 16 vCPUs (Intel Xeon).", "r²SCAN+rVV10 single point (12 atoms, 120 k-points): 24 s on 16 vCPUs (Intel Xeon).", "Together these used 10 vCPU-minutes."]}}